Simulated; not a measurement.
{"formula": "Ir2FeGa", "space_group": "I4/mmm", "property": "magnetocrystalline anisotropy and orbital moments", "method": {"name": "r²SCAN with spin–orbit coupling, in the projected form, by second variation, summed by tetrahedra", "program": "dft", "known_error": "On 20 ferromagnetic metals in our tests, given their measured structures and orders, it had the measured easy direction for 16 and the anisotropy constant within a factor of two for 10, but another order can reverse its sign. r²SCAN has no unique form for spins that can tilt. On 60 random magnets with small cells, in the DFT code but with smearing, older PAW data and coarser k-meshes, the spin–orbit part in its multicollinear form, which we trust less, differed from the projected form's by a median of 21%, and had the other sign for 6. In the projected form, second variation came within 10% of self-consistent runs for 56 of the 58 of those that had both."}, "notes": ["The anisotropy field is 2K/M, the magnetic hardness is √(K/μ₀M²), and the bound on the energy product is for a coercivity as large as that field.", "With so heavy an element, second variation can be a third off a self-consistent result.", "The anisotropy is for 0 K, and includes the dipolar energy. We haven't tested the orbital moments against measurements.", "The remaining notes are on the crystal's structure and ground state.", "r²SCAN can give a metal moments that are too large, or that the real one lacks, and can choose the wrong order."], "values": {"anisotropy_constant_MJ_per_m3": 8.64, "anisotropy_energy_meV_per_magnetic_atom": 3.0, "easy_axis": "c", "direction_is_clear_of_the_k_point_error": true, "anisotropy_field_T": 22, "magnetic_hardness_parameter": 3.37, "bound_on_the_energy_product_kJ_per_m3": 191, "spin_magnetisation_T": 0.98, "orbital_moments_μB": {"spins along c": {"Ir": 0.064, "Fe": 0.065}, "spins along [110]": {"Ir": 0.075, "Fe": 0.078}}}, "structure": {"cell": {"a": 4.204, "c": 6.205}, "sites": [["Ir", "4d", 0, 0.5, 0.25], ["Fe", "2a", 0, 0, 0], ["Ga", "2b", 0, 0, 0.5]], "relaxed_in": "r²SCAN", "starting_structure": "a calculated one from the Open Quantum Materials Database"}, "ground_state": {"method": "r²SCAN", "program": "dft", "energy_above_hull_meV_per_atom": 0, "magnetic_order": "ferromagnetic"}, "notes_on_the_results": {"notes": ["Spin–orbit coupling is added to the collinear state by second variation. In r²SCAN the spin moments within atomic spheres are Ir 0.60, Fe 3.40 μB. The magnetic atoms are taken to be those of Fe.", "The easy axis is c. Spins at right angles to it, along [110], cost 2.96 meV per magnetic atom more, so K = 8.64 MJ/m³, to within about 0.57 from the k-points and how they are summed.", "In meV per magnetic atom, the energy along [110] less that along c is made of +2.57 from spin–orbit coupling in second variation with smearing, +0.39 from removing the smearing and +0.00 from the dipolar fields between the atoms (without a sample's shape). Half the change in each element's spin–orbit energy is Ir +1.96, Fe −0.26, Ga +0.02. That splits what two elements cause together equally between them, and would add up to the first part if second order were exact.", "Orbital moments are means over a site's atoms, projected on orthogonalised (Löwdin) atomic orbitals, in second variation, and positive where parallel to the atom's spin.", "The dipolar part is summed over the spin density of the run without spin–orbit coupling. It leaves out each atom's field on itself, taking an atom to be all the points that lie nearest to it.", "In its projected form, r²SCAN sees the spin density only along the direction that is being tested, so a tilt of the spins away from that direction has no exchange field.", "The finest k-mesh has 19,683 points. The directions' energies are summed on it by tetrahedra, which have no smearing but converge more slowly with the k-mesh. The density, the spin and orbital moments and the elements' shares have a Gaussian smearing of 0.1 eV. The PAW data and the cutoff, of 627 eV, are the defaults of the DFT code."]}, "run_times": {"this_property": ["r²SCAN single point (4 atoms, 9×9×9 k-mesh, spin-polarised): 10 s on 4 vCPUs (Intel Xeon).", "NumPy and SciPy, dipolar sum over the spin density: 2 s on 4 vCPUs (Intel Xeon).", "r²SCAN single point with force-theorem magnetic anisotropy, continued from the converged state, 2 runs (4 atoms, 9×9×9 k-mesh, spin-polarised): 84 s (18×18×18 k-mesh for the non-self-consistent bands) and 2.9 min (27×27×27 k-mesh for the non-self-consistent bands) on 4 vCPUs (Intel Xeon).", "Together these used 18 vCPU-minutes."]}}